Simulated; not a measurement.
{"formula": "Mg3Bi2", "space_group": "P-3m1", "property": "relaxed structure and ground state", "method": {"name": "optB88-vdW", "program": "VASP 6.6.1", "in_general": "The crystal is relaxed with density functional theory in VASP, a plane-wave PAW code, using optB88-vdW, a nonlocal van der Waals functional, with spin. DFT starts from a learned potential's guess (PET-MAD or PET-OMat) where that lies near the starting structure, and from the starting structure too where the guess goes far. A few collinear magnetic orders are tried wherever a moment survives, and the relaxation keeps the starting symmetry unless such an order lowers it. All this is at 0 K, for perfectly ordered crystals, without zero-point energy, spin–orbit coupling or a Hubbard U. VASP gives the energies, forces and stresses, and our own optimiser moves the atoms and the cell, with the stress corrected for the finite cutoff."}, "values": {"volume_Å3_per_atom": 28.33, "density_g_per_cm3": 5.76, "formation_energy_eV_per_atom": -0.285, "band_gap_eV": 0.0, "magnetic_order": "none"}, "structure": {"cell": {"a": 4.685, "c": 7.452}, "sites": [["Mg", "1a", 0, 0, 0], ["Mg", "2d", "1/3", "2/3", 0.3729], ["Bi", "2d", "1/3", "2/3", 0.778]], "relaxed_in": "optB88-vdW", "starting_structure": "a calculated one from the Materials Project", "before_relaxation": {"space_group": "P-3m1", "cell": {"a": 4.676, "c": 7.407}, "sites": [["Mg", "1a", 0, 0, 0], ["Mg", "2d", "1/3", "2/3", 0.37], ["Bi", "2d", "1/3", "2/3", 0.777]]}}, "notes_on_the_results": {"notes": ["Relaxed Mg₃Bi₂: space group P-3m1, 5 atoms in the primitive cell, 28.33 Å³ per atom, 5.76 g/cm³", "Neighbours: Mg1 has 6 Bi at 3.17 Å [octahedron, angles 85 to 95°]. Mg2 has 4 Bi (3 at 2.93 and 1 at 3.02 Å) and 3 Mg at 3.30 Å. Bi has 7 Mg (3 at 2.93, 1 at 3.02 and 3 at 3.17 Å).", "Formation energy: −0.285 eV per atom, from hcp Mg (space group P6_3/mmc) and rhombohedral Bi (space group R-3m).", "Magnetism: no moments survive from a start with parallel spins.", "Band gap (optB88-vdW): none, as the valence and conduction bands overlap, by at least 0.08 eV. The density of states at the Fermi level, averaged over about 0.1 eV, is 0.04 per eV per atom."]}, "run_times": {"this_calculation": ["VASP, optB88-vdW single point, 2 runs (5 atoms): 54 s (36 k-points, spin-polarised, light settings) and 58 s (450 k-points) on 16 vCPUs (AMD EPYC).", "The learned potential PET-OMat, finite-difference Hessian to precondition DFT's relaxation, 2 runs (5 atoms): 10 to 11 s each on 4 vCPUs (AMD EPYC).", "VASP, optB88-vdW relaxation, 2 runs (5 atoms, 3 steps): 60 s (75 k-points) and 2.0 min (196 k-points) on 16 vCPUs.", "VASP, optB88-vdW single point with band energies (5 atoms, 450 k-points, bands at 493 k-points): 12 min on 16 vCPUs (AMD EPYC).", "Together these used 4.6 vCPU-hours."]}}